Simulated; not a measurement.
{"formula": "TiW3", "space_group": "Fm-3m", "property": "core-level shift in X-ray photoemission", "of": {"line": "W 4f", "reference": "tungsten, in space group 229"}, "method": {"name": "r²SCAN without spin–orbit coupling, with a core electron lifted to the Fermi level on one atom in a supercell of 32 atoms, and the valence electrons relaxed (ΔSCF). Our own script subtracts the reference crystal's result", "program": "VASP 6.6.1", "known_error": "In our tests on 43 lines of metals it missed the measured shifts by 0.3 eV on average, and Pd's and Pt's in intermetallics were about 0.6 too high."}, "notes": ["The sites of W are numbered as the structure lists them, and a value without a site is the mean over its atoms.", "A positive shift is a higher binding energy than the reference's. The initial-state part is from the level's depth in the ground state, and the screening part is positive where the hole is screened less well than in the reference. Satellites, vibrations and surfaces are left out.", "The level's depth is from the crystal's own cell, and the screening part from two runs of the supercell with the same settings, with the hole and without. There the hole's atom is a species of its own, and the others may have softer PAW files.", "The reference was calculated at its measured structure."], "caution": "The crystal's structure or ground state is in some doubt; see the notes after the results.", "structure": {"cell": {"a": 6.32}, "sites": [["Ti", "4a", 0, 0, 0], ["W", "4b", 0.5, 0.5, 0.5], ["W", "8c", 0.25, 0.25, 0.25]], "relaxed_in": "r²SCAN", "starting_structure": "an ordered model of a disordered alloy, made by putting other elements into a structure from the Materials Project or the Crystallography Open Database and relaxing it with the learned potential PET-OMat"}, "values": {"binding_energy_from_the_fermi_level_eV": 30.53, "binding_energy_shift_eV": -0.87, "initial_state_part_eV": -0.79, "screening_part_eV": -0.08, "binding_energy_from_the_fermi_level_by_site_eV": {"W1": 30.7, "W2": 30.45}, "binding_energy_shift_by_site_eV": {"W1": -0.7, "W2": -0.95}, "initial_state_part_by_site_eV": {"W1": -0.73, "W2": -0.82}, "screening_part_by_site_eV": {"W1": 0.03, "W2": -0.13}, "counted_from": "the Fermi level", "reference_counted_from": "the Fermi level"}, "ground_state": {"method": "r²SCAN", "program": "our DFT code", "energy_above_hull_meV_per_atom": 35, "magnetic_order": "none"}, "notes_on_the_results": {"notes": ["The remaining notes are on the crystal's structure and ground state.", "Another structure of this formula, one built by analogy with a form of TiMo₃, in space group Immm, lies 12 meV per atom below the crystal."]}, "run_times": {"this_property": ["VASP, r²SCAN ground state with its core levels, 2 runs: 26 s (1 atom, 24×24×24 k-mesh) and 64 s (4 atoms, 15×15×15 k-mesh) on 16 vCPUs (AMD EPYC).", "VASP, r²SCAN ΔSCF core-level binding energy from a ground state and a core-hole run, 3 runs (4×4×4 k-mesh): from 5.2 min (27 atoms) to 6.4 min (32 atoms) on 16 vCPUs, summing to 17 min.", "Together these used 4.9 vCPU-hours.", "Its runs, timed or not, include those on its reference."]}}